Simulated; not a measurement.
{"formula": "Sr2Au4Ga3Sn", "space_group": "P-4m2", "property": "Bader charges", "method": {"name": "r²SCAN, with Bader's analysis of the density", "program": "our DFT code", "known_error": "In our tests on over 100 crystals, our DFT code's and VASP's mean charges of an element differed by 0.01 e in the median, and by about 0.3 e at most, in perchlorates, where our DFT code's match a calculation with all the electrons."}, "notes": ["Sites are numbered by element in the order of the structure's list, and are given only where an element's atoms differ by 0.05 e or more.", "A Bader charge is not an oxidation state: in a salt it's usually smaller, and in an alloy it also counts how the atoms share the space.", "Our own script averages the atoms' charges, and gives any maximum of the density on a bond between two like atoms of a non-metal or metalloid to those atoms.", "Electrons between the atoms, as in an electride, count as an atom's unless the density has a maximum there.", "The values leave out spin–orbit coupling."], "values": {"mean_charges_e": {"Sr": 1.45, "Au": -1.05, "Ga": 0.33, "Sn": 0.3}, "charges_of_unlike_sites_e": {"Au1": -0.89, "Au2": -0.89, "Au3": -1.21, "Ga1": 0.23, "Ga2": 0.38}, "mean_basin_volumes_Å3": {"Sr": 19.2, "Au": 27.3, "Ga": 17.3, "Sn": 23.3}}, "structure": {"cell": {"a": 4.547, "c": 10.776}, "sites": [["Sr", "2g", 0, 0.5, 0.2424], ["Au", "1a", 0, 0, 0], ["Au", "1b", 0.5, 0.5, 0], ["Au", "2g", 0, 0.5, 0.6443], ["Ga", "1c", 0.5, 0.5, 0.5], ["Ga", "2g", 0, 0.5, 0.8809], ["Sn", "1d", 0, 0, 0.5]], "relaxed_in": "r²SCAN", "starting_structure": "a calculated one from the Alexandria database"}, "ground_state": {"method": "r²SCAN", "program": "our DFT code", "energy_above_hull_meV_per_atom": 4, "magnetic_order": "none"}, "run_times": {"this_property": ["Our DFT code, r²SCAN single point with Bader charges (10 atoms, 384 k-points): 52 s on 4 vCPUs (AMD EPYC)."]}}